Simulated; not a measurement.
{"formula": "Na2Mn2Br7", "space_group": "C2/m", "property": "relaxed structure and formation energy", "method": {"name": "r²SCAN+U+rVV10 (U = 1.7 eV on Mn)", "program": "dft", "known_error": "On oxides and halides with a U in our tests, it missed measured formation enthalpies by 0.03 eV per atom and volumes by 2% on average. Its competing phases and elements may have used any of our builds. Put on one zero, their energies agreed within 0.13 meV per atom in nine of ten, but about one magnetic run in fifty ended in another state."}, "notes": ["A learned potential took the relaxation's first steps, and DFT finished it. No distortion of lower symmetry was looked for, except any that an order of spins or orbitals brings, so the crystal may be unstable against one.", "The hull is built from a list of measured and predicted phases of these elements, in the same method. Most of those were relaxed by a learned potential and then loosely by DFT, which in a few left the potential's cell as it was.", "The energies of the metals with a U, and of O₂, F₂ and Cl₂, each have a shift that is fitted to measured formation enthalpies.", "A label such as Br1 counts that element's sites, in the structure's order.", "The formation energy is relative to bcc Na, Mn's fitted energy and solid Br₂.", "Our list of phases has no other structure of this formula, so none was compared.", "In our tests on five chlorides and bromides, the gap in r²SCAN with a U was up to 1.5 eV too narrow.", "r²SCAN+U+rVV10 can choose the wrong magnetic order, or give one to a crystal that really has none."], "caution": "Some of these results are doubtful; see the notes after them.", "structure": {"cell": {"a": 8.273, "b": 12.295, "c": 6.912, "beta": 94.65}, "sites": [["Na", "4g", 0, 0.3007, 0], ["Mn", "4i", 0.2831, 0, 0.3767], ["Br", "2c", 0, 0, 0.5], ["Br", "4i", 0.4172, 0, 0.7338], ["Br", "8j", 0.2392, 0.1854, 0.2463]], "relaxed_in": "r²SCAN+U+rVV10 (U = 1.7 eV on Mn)", "before_relaxation": {"source": "a calculated one from the Alexandria database", "space_group": "C2/m", "cell": {"a": 8.227, "b": 13.174, "c": 6.996, "beta": 95.96}, "sites": [["Na", "4g", 0, 0.3055, 0], ["Mn", "4i", 0.2779, 0, 0.3721], ["Br", "2c", 0, 0, 0.5], ["Br", "4i", 0.4215, 0, 0.7247], ["Br", "8j", 0.2313, 0.1703, 0.2339]]}}, "values": {"formation_energy_eV_per_atom": -1.227, "energy_above_hull_meV_per_atom": 115, "band_gap_eV": 0.37, "gap_is_direct": false, "least_direct_gap_eV": 0.44, "density_g_per_cm3": 3.39, "volume_Å3_per_atom": 31.85, "magnetic_order": "ferromagnetic", "kind_of_order_is_decided_in_this_method": false, "net_moment_μB_per_formula_unit": 9.0, "dimensions_of_bonding": 3, "is_polar": false, "nearest_neighbours_Å": {"Mn–Br": 2.47, "Na–Br": 2.86}, "neighbours": {"Na": "6 Br (2 at 2.86, 2 at 2.88 and 2 at 3.11 Å)", "Mn": "5 Br at 2.47 to 2.65 Å [MnBr₅ trigonal bipyramid]", "Br1": "2 Mn at 2.56 Å (180° apart)", "Br2": "2 Mn at 2.62 and 2.65 Å (94° apart) and 2 Na at 3.11 Å", "Br3": "1 Mn at 2.47 Å and 2 Na at 2.86 and 2.88 Å"}, "shortest_distances_of_other_pairs_Å": {"Mn–Mn": 3.85}, "lowest_mixture_of_other_formulas": [{"formula": "MnBr2", "space_group": "P-3m1", "share_of_atoms": 0.545, "formation_energy_eV_per_atom": -1.259, "structure_is_from": "the Materials Project"}, {"formula": "NaBr", "space_group": "Fm-3m", "share_of_atoms": 0.364, "formation_energy_eV_per_atom": -1.8, "structure_is_from": "the Materials Project"}, {"formula": "Br2", "share_of_atoms": 0.091}], "energy_above_that_mixture_meV_per_atom": 115}, "notes_on_the_results": {"notes": ["Through its 6 Br, Na shares edges with 3 Na and 2 Mn, and corners with 4 Mn. Through its 5 Br, Mn shares edges with 2 Na and 1 Mn, and corners with 4 Na and 1 Mn (Mn–Br–Mn 180°).", "The magnetic order is undecided, since the lowest states are too close to rank with confidence.", "The gap depends on the order: in r²SCAN+U+rVV10 and on the same k-points, another state, with opposed spins and no net moment, has a gap that is 0.24 eV wider.", "Occupations of the d shells' natural orbitals, out of 1 for each spin, with U = 1.7 eV on Mn: Mn, majority 1.00 × 3, 0.99, 0.87 and minority 0.15, 0.08, 0.07, 0.04, 0.03.", "The electrons with a U may settle in several states, and this is the lowest that a search found in this cell.", "The band gap is indirect, from a point near k = (0.33, 0, −0.15) to the zone-boundary point k = (0, 1, 0). Both edges of the gap belong to the majority spin. The least direct gap within one spin lies at a point near k = (0.18, 1, 0.1). Here k is in the reciprocal axes of the conventional cell."]}, "run_times": {"relaxation_and_ground_state": ["The learned potential PET-OMat, first guess at the structure, which DFT may not use (11 atoms): 7 s on 4 vCPUs (Intel Xeon).", "r²SCAN+U+rVV10 single point, 4 runs (11 atoms, spin-polarised): from 12 s to 35 s (both of those: 16 k-points, light settings) on 4 vCPUs (Intel Xeon), summing to 81 s.", "r²SCAN+U+rVV10 single point, 19 runs (spin-polarised): from 7 s (11 atoms, 64 k-points, light settings) to 1.8 min (44 atoms, 40 k-points) on 16 vCPUs (Intel Xeon), summing to 7.8 min.", "r²SCAN+U+rVV10 search for the lowest filling of the orbitals, 2 runs (11 atoms, 8 k-points, spin-polarised, light settings): 24 to 29 s each on 4 vCPUs (Intel Xeon).", "r²SCAN+U+rVV10 relaxation, 2 runs (11 atoms, spin-polarised): 18 s (64 k-points, 2 steps) and 34 s (60 k-points, 8 steps) on 16 vCPUs (Intel Xeon).", "r²SCAN+U+rVV10 single point with band energies, 3 runs (11 atoms, 160 k-points, spin-polarised): from 21 s (bands at 10 k-points) to 46 s (bands at 127 k-points) on 16 vCPUs (Intel Xeon), summing to 90 s.", "Together these used 2.9 vCPU-hours."]}}